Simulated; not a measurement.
{"formula": "Tl4LaY3Te8", "space_group": "R-3m", "property": "relaxed structure and formation energy", "method": {"name": "r²SCAN+rVV10", "program": "our DFT code"}, "notes": ["A learned potential took the relaxation's first steps, and DFT finished it. No distortion of lower symmetry was looked for, except any that an order of spins or orbitals brings, so the crystal may be unstable against one.", "The values with spin–orbit coupling rest on a further run, with no atom moved. All the others leave it out. In our tests on six compounds, our DFT code and VASP differed by 0.01 eV per atom on average in the coupling's effect on the formation energy.", "The hull is built from a list of measured and predicted phases of these elements, in the same method. Most of those were relaxed by a learned potential and then loosely by DFT, which in a few left the potential's cell as it was.", "In our tests the cohesive energies of 22 transition metals missed by 0.4 eV per atom on average, and a compound carries its elements' errors in proportion.", "Without spin–orbit coupling, which lowers free atoms of Tl, Pb, Bi and Po, the cohesive energy is too high.", "A label such as Tl1 counts that element's sites, in the structure's order.", "Our list of phases has no other structure of this formula, so none was compared.", "Without spin–orbit coupling, a narrow gap in r²SCAN+rVV10 of a compound of Sb, Te, Hg or Tl can be too wide as well as too narrow.", "With spin–orbit coupling a gap in r²SCAN+rVV10 is usually too narrow, so it needn't be nearer the real one than the gap without."], "caution": "Some of these results are doubtful; see the notes after them.", "structure": {"cell": {"a": 8.939, "c": 24.228}, "sites": [["Tl", "3a", 0, 0, 0], ["Tl", "9e", 0.5, 0, 0], ["La", "3b", 0, 0, 0.5], ["Y", "9d", 0.5, 0, 0.5], ["Te", "6c", 0, 0, 0.2382], ["Te", "18h", 0.1616, 0.8384, 0.0936]], "relaxed_in": "r²SCAN+rVV10", "before_relaxation": {"source": "a calculated one from the Alexandria database", "space_group": "R-3m", "cell": {"a": 9.017, "c": 24.509}, "sites": [["Tl", "3a", 0, 0, 0], ["Tl", "9e", 0.5, 0, 0], ["La", "3b", 0, 0, 0.5], ["Y", "9d", 0.5, 0, 0.5], ["Te", "6c", 0, 0, 0.2375], ["Te", "18h", 0.1618, 0.8382, 0.0944]]}}, "values": {"formation_energy_eV_per_atom": -1.259, "energy_above_hull_meV_per_atom": 5, "cohesive_energy_eV_per_atom": 4.18, "band_gap_eV": 0.84, "density_g_per_cm3": 6.67, "volume_Å3_per_atom": 34.93, "magnetic_order": "none", "formation_energy_with_spin_orbit_eV_per_atom": -1.219, "band_gap_with_spin_orbit_eV": 0.74, "dimensions_of_bonding": 3, "is_polar": false, "nearest_neighbours_Å": {"Y–Te": 3.1, "La–Te": 3.19, "Tl–Te": 3.38}, "neighbours": {"Tl1": "6 Te at 3.38 Å [TlTe₆ octahedron, angles 80 to 100°]", "Tl2": "6 Te at 3.46 Å [TlTe₆ octahedron, angles 80 to 100°]", "La": "6 Te at 3.19 Å [LaTe₆ octahedron]", "Y": "6 Te (4 at 3.10 and 2 at 3.11 Å) [YTe₆ octahedron]", "Te1": "3 Y at 3.11 Å and 3 Tl at 3.46 Å", "Te2": "2 Y at 3.10 Å, 1 La at 3.19 Å and 3 Tl (1 at 3.38 and 2 at 3.46 Å)"}, "lowest_mixture_of_other_formulas": [{"formula": "TlYTe2", "space_group": "R-3m", "share_of_atoms": 0.75, "formation_energy_eV_per_atom": -1.244, "structure_is_from": "the Materials Project"}, {"formula": "TlLaTe2", "space_group": "R-3m", "share_of_atoms": 0.25, "formation_energy_eV_per_atom": -1.321, "structure_is_by_analogy": true}], "energy_above_that_mixture_meV_per_atom": 5}, "notes_on_the_results": {"notes": ["Through its 6 Te, Tl1 shares edges with 6 Tl and 6 Y, and corners with 6 La. Through its 6 Te, Tl2 shares edges with 6 Tl, 2 La and 4 Y, and corners with 6 Y. Through its 6 Te, La shares edges with 6 Tl and 6 Y, and corners with 6 Tl. Through its 6 Te, Y shares edges with 6 Tl, 2 La and 4 Y, and corners with 6 Tl.", "The formation energy is relative to hcp Tl, double hcp La, hcp Y (ferromagnetic in r²SCAN+rVV10, unlike the real metal; the moments lower that metal by about 40 meV per Y atom) and trigonal Te.", "No moments survive from a start with parallel spins.", "Whether the band gap is direct is left open, since the calculated cell is nearly 4 copies of a smaller one, whose bands it folds together."], "on_the_method": {"known_error": "On compounds with a large volume per atom in our tests, it missed measured formation enthalpies by 0.06 eV per atom and volumes by 1.7% on average. Its competing phases and elements may have used any of our builds. Put on one zero, their energies agreed within 0.13 meV per atom in nine of ten, but about one magnetic run in fifty ended in another state."}}, "run_times": {"relaxation_and_ground_state": ["The learned potential PET-MAD, first guess at the structure, which DFT may not use (16 atoms): 12 s on 4 vCPUs (AMD EPYC).", "Our DFT code, r²SCAN+rVV10 single point, 2 runs (16 atoms, 16 k-points): 13 s and 23 s (spin-polarised) on 4 vCPUs (Intel Xeon).", "Our DFT code, r²SCAN+rVV10 relaxation, 2 runs (16 atoms): 10 s (16 k-points, 6 steps) and 16 s (108 k-points, 3 steps) on 16 vCPUs (Intel Xeon).", "Our DFT code, r²SCAN+rVV10 single point with band energies (16 atoms, 16 k-points, bands at 29 k-points): 13 s on 16 vCPUs (Intel Xeon).", "Our DFT code, r²SCAN+rVV10 single point with band energies (16 atoms, 16 k-points, bands at 6 k-points): 20 s on 4 vCPUs (Intel Xeon).", "Our DFT code, r²SCAN+rVV10+SOC single point with band energies, 2 runs (16 atoms, 16 k-points): 17 s (with a search for the band edges over many further k-points) and 24 s (bands at 10 k-points) on 16 vCPUs (Intel Xeon).", "Together these used 26 vCPU-minutes."]}}